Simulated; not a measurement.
{"formula": "Bi2Mo3O12", "space_group": "P2_1/c", "property": "point defect", "of": {"defect": "Cl on O's site", "site": ["O", "4e", 0.3754, 0.2069, 0.4284]}, "method": {"name": "r²SCAN supercell at one k-point, searched from several starting structures in PBEsol, corrected for its size, and set against HSE06's band edges", "program": "VASP 6.6.1, with our DFT code for the band edges and the permittivity, our DFT code for the search for higher spins, and pydefect 0.10.1 for the correction", "known_error": "Twenty donors' levels were 0.15 eV from measured ones on average, but the seven deeper than 0.1 eV were 0.4 off and the worst 1.4; formation energies were 0.5 eV off for Schottky and Frenkel pairs, nearly all in halides, and a like calculation of neutral oxygen vacancies was 0.8 eV off."}, "notes": ["Charges from +1 to −1 were calculated, in a supercell of 136 atoms whose images lie 12.0 Å apart. There, at one mean-value k-point, away from Γ, VASP relaxed twelve defect structures with PBEsol, and then, with r²SCAN, the best at each charge that the defect held. A relaxation stops, often at its first step in the second functional, once it is predicted to gain under 4 meV more in the first or 8 meV in the second, and that gain is counted. One that runs out of steps may have up to 50 meV left. The size correction (after Kumagai and Oba) uses a static permittivity of 18 to 37 by axis. Of three sites it is on the one that is lowest at a charge of +1, by 0.29 and 0.91 eV in PBEsol. Its other charges were started only there, and on another site its levels may differ. Of the twelve sites that O has, only three were calculated.", "The remaining notes are on the crystal's structure and ground state.", "With spin–orbit coupling a gap in r²SCAN is usually too narrow, so it needn't be nearer the real one than the gap without."], "caution": "Some of these results are doubtful; see the notes after them.", "structure": {"cell": {"a": 7.709, "b": 11.463, "c": 11.951, "beta": 114.61}, "sites": [["Bi", "4e", 0.09, 0.1294, 0.4181], ["Bi", "4e", 0.2634, 0.6329, 0.7562], ["Mo", "4e", 0.0435, 0.6139, 0.4191], ["Mo", "4e", 0.2601, 0.1321, 0.8006], ["Mo", "4e", 0.4241, 0.6501, 0.1073], ["O", "4e", 0.0444, 0.2087, 0.8007], ["O", "4e", 0.0606, 0.0542, 0.2394], ["O", "4e", 0.1276, 0.2108, 0.0783], ["O", "4e", 0.1345, 0.5493, 0.5777], ["O", "4e", 0.1564, 0.0584, 0.6603], ["O", "4e", 0.2219, 0.6962, 0.1489], ["O", "4e", 0.2319, 0.7043, 0.4328], ["O", "4e", 0.2962, 0.5606, 0.9791], ["O", "4e", 0.3035, 0.0289, 0.9111], ["O", "4e", 0.3754, 0.2069, 0.4284], ["O", "4e", 0.4568, 0.0503, 0.2799], ["O", "4e", 0.4881, 0.185, 0.7973]], "relaxed_in": "r²SCAN", "starting_structure": "a calculated one from the Materials Project"}, "values": {"host_band_gap_eV": 3.68, "stable_charges": [1, 0], "further_charges_may_be_stable": true, "transition_levels": [{"charges": "+1/0", "above_valence_band_eV": 2.86, "below_conduction_band_eV": 0.83}], "formation_energy_with_fermi_level_at_valence_band_top_eV": {"+1": -1.43, "0": 1.43}, "formation_energy_with_fermi_level_in_mid_gap_eV": 0.41, "growth_for_these_energies": {"favours_the_defect": "most", "chemical_potentials_from_elements_at_0_K_eV": {"Cl": -1.29, "O": -1.59}, "in_equilibrium_with": ["solid Bi₂Mo₂O₉ from the Materials Project", "solid Mo₄O₁₁ from OQMD", "solid BiOCl from the Materials Project"]}, "unpaired_electrons": {"+1": 0, "0": 1}, "capture_of_a_carrier": {"charge_before": 0, "captures": "hole", "zero_phonon_line_eV": 2.86, "relaxation_energy_eV": 0.89, "mean_phonon_energy_meV": 67, "huang_rhys_factor": null, "classical_barrier_to_nonradiative_capture_eV": 1.08, "emission_peak_if_radiative_eV": 1.96, "emission_width_at_300_K_eV": 0.62}}, "ground_state": {"method": "r²SCAN", "program": "our DFT code", "energy_above_hull_meV_per_atom": 0, "magnetic_order": "none"}, "notes_on_the_results": {"notes": ["Aligned by the mean electrostatic potential, HSE06's valence-band top lies 0.47 eV below r²SCAN's, and its conduction-band bottom 0.30 eV above r²SCAN's, whose gap is 2.91 eV with the supercell's settings. These values leave out spin–orbit coupling, which narrows the ground state's gap by 0.17 eV. Unless it is said below, a deep level stays put while those edges move, so its depth changes by that edge's shift.", "At a charge of +1, it has 1 Mo at 2.48 Å, 2 Bi at 2.81 to 3.00 Å and 4 O at 2.82 to 2.98 Å, where O had 1 Mo at 1.88 Å, 1 Bi at 2.33 Å and 3 O at 2.42 to 2.96 Å, and lies 1.0 Å off the site. At a charge of 0, with one unpaired electron and 73% of the atoms' spin on one Mo, it has 1 Mo at 2.46 Å, 2 Bi at 2.80 to 2.94 Å and 2 O at 2.84 Å, where O had 1 Mo at 1.88 Å, 1 Bi at 2.33 Å and 1 O at 2.96 Å, and lies 1.1 Å off the site. At a charge of −1, with two unpaired electrons and 73% of the atoms' spin on two Mo, it has 1 Mo at 2.43 Å, 2 O at 2.87 Å and 1 Bi at 2.94 Å, where O had 1 Mo at 1.88 Å and 1 O at 2.96 Å, and lies 1.0 Å off the site.", "Where a closed shell's last filled and first empty orbitals lay close in energy and were at least partly localised, our DFT code relaxed it in r²SCAN both without spin and as a triplet. For the charge of −1, where they lay 0.29 eV apart, the triplet was then relaxed in VASP too, and there it lies 0.37 eV lower than the closed shell, and so takes its place. No state with opposed spins and no net moment was sought.", "At a charge of 0 the defect can capture a hole from the valence-band top, which frees 2.86 eV. The atoms then move, by 4.1 amu^½ Å in mass-weighted distance, and give 0.89 eV to phonons, so the emission peaks at 1.96 eV. Of that relaxation, 0.24 eV is the correction for the cell's size, mostly for the ions' polarisation beyond it. The motion and its forces are only those within the cell. By the forces that set off that motion, the phonons' mean energy is 67 meV, and so the Huang–Rhys factor is 13. That makes the band 0.58 eV wide at half its height in the cold, and 0.62 eV at 300 K. The two states' parabolas cross 1.1 eV up, which is the classical barrier to capture without light. Any error in HSE06's gap passes into these energies. Stiff modes rule the phonons' mean energy, and far softer ones the atoms' motion, so that Huang–Rhys factor can't be trusted. In our tests in GaN, this method's emission peaks were 0.15 to 0.9 eV too low.", "At a charge of −1 the extra electrons spread widely from each of the search's usual starting structures that settled in PBEsol, whose conduction band lies too low. So four distorted starting structures were relaxed again at a k-point where that band lies 0.07 eV higher. The lowest structure that kept those electrons localised was relaxed in r²SCAN at the usual k-point, and kept them there too.", "At a charge of −1, but for the move of the conduction-band bottom to HSE06's, electrons are bound hardly more deeply than in the perfect crystal, if at all, and may lie on the host. So that charge isn't counted. Whether a charge more negative than 0 is stable isn't known, since that turns on an energy that this method can't give.", "These numbers aren't settled, and are only for information. With the Fermi level at the valence-band top, the formation energy came out at 4.61 eV at a charge of −1. Counted from the valence-band top, the runs put the level (0/−1) at 3.19 eV.", "Cl₂ and O₂ are taken as no richer than at 1000 K and 1 bar, and all else is at 0 K. With the Fermi level less than 1.43 eV above the valence-band top its energy is below zero, so it would form until it had pushed the Fermi level back.", "Each charge's spin was chosen in PBEsol, unless a triplet was run as above, and at a k-point that splits degenerate levels, so a higher one may be the true one. Only the nearest neighbours are listed, so longer bonds may be left out. In such a compound of Bi and Mo, HSE06's gap may be too wide as well as too narrow, and the levels' depths err with it. The edges' error also passes into the formation energies of charged states, and of those with a shallow or localised carrier.", "Another form of this crystal is 1 meV per atom lower, so this one may be unstable to a distortion that this supercell can't hold.", "The remaining notes are on the crystal's structure and ground state.", "The ground state's band edges weren't searched for again with spin–orbit coupling, so its gap with that may be too wide.", "Without spin–orbit coupling, a wide gap in r²SCAN of an oxide of Bi is typically within about 10% of the measured edge of absorption."]}, "run_times": {"this_property": ["Our DFT code, r²SCAN single point (68 atoms, 12 k-points): 19 s on 16 vCPUs (AMD EPYC).", "Our DFT code, HSE06 single point with band energies (68 atoms, 6 k-points, bands at 3 k-points): 7.0 min on 32 vCPUs (AMD EPYC).", "Our DFT code, r²SCAN single point with band energies (68 atoms, 24 k-points, bands at 4 k-points): 31 s on 16 vCPUs (AMD EPYC).", "Our DFT code, r²SCAN DFPT Γ-point phonons, permittivity and Born charges with their ground state (68 atoms, 20 k-points, further k-points of its own for the field's response): 13 min on 16 vCPUs (AMD EPYC).", "pydefect, finite-size charge corrections, 16 runs: 2 to 4 s each on 4 vCPUs (AMD EPYC), summing to 47 s.", "Our DFT code, r²SCAN relaxation of a supercell's atoms, to compare its spins (136 atoms, 1 k-point, 5 steps): 8.5 min on 4 vCPUs (Intel Xeon).", "Our DFT code, r²SCAN relaxation of a supercell's atoms, to compare its spins (136 atoms, 1 k-point, spin-polarised, 12 steps): 33 min on 16 vCPUs (Intel Xeon).", "Its runs, timed or not, include those on the perfect crystal, and any on an element, but not those behind its hull of competing phases."]}}